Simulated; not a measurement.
{"formula": "Ag2In6Sn", "space_group": "C2/m", "property": "optical response and colour of a metal", "method": {"name": "r²SCAN", "program": "dft", "known_error": "In our tests on 21 metals, its reflectance near 633 nm missed the measured one by 4 percentage points in the median, but by 19 to 28 in copper, TiN and AuAl₂, and in an earlier test by 38 in VN."}, "notes": ["The spectrum is that of independent particles, without local fields or spin–orbit coupling. The free electrons' damping isn't calculated, but taken as 0.1 eV. The transitions between bands are smeared by 0.1 eV, and their lifetimes, which would smooth peaks and dips, are left out.", "A reflectance is a flat surface's at normal incidence, and the colour is that of its mirror reflection in daylight. They and ε are means over polarisations. The film is free-standing and has that mean ε, and the sunlight is AM1.5G. The sphere is far smaller than the wavelength, and a value for a range is a mean over photon energy.", "r²SCAN puts the filled d bands of Ag too high, so any transitions from them begin too low, in a true metal by some tenths of an eV.", "The lowest plasmon is taken as the first energy at which ε₁ rises through zero with an ε₂ under 2, or under 5 if that zero is sharp. The strongest peak of energy loss can lie far higher. Over 8 eV ε₁ often grazes zero, so the plasmon can be many eV wide, and another zero could have counted. Its energy hasn't been tested against measurement.", "The remaining notes are on the crystal's structure and ground state.", "r²SCAN puts grey tin, the reference for Sn, about 0.1 eV per atom too far below white tin, the metal (against the real difference in Mehl et al., arXiv:2010.07168). So a metal's formation energy can be about 0.1 eV too high for each Sn atom, as our fit to measured intermetallics also finds, with a wide scatter. That changes its energy above the hull only where elemental Sn is a competing phase."], "values": {"unscreened_plasma_energy_of_free_electrons_eV": 6.17, "least_unscreened_plasma_energy_over_polarisations_eV": 5.9, "polarisation_of_plasmon_and_onset": "none, as they are those of the mean ε", "lowest_plasmon_eV": 10.94, "interband_onset_eV": null, "reflectance_percent": {"450 nm": 78, "550 nm": 79, "633 nm": 80, "650 nm": 80}, "permittivity_at_633_nm": {"ε1": -26, "ε2": 20}, "interband_ε2": {"0.5 eV": 138, "0.75 eV": 96, "1 eV": 75, "1.25 eV": 46, "1.5 eV": 31, "2 eV": 18, "3 eV": 7.9, "5 eV": 1.8}, "plasmonic_quality_−ε1/ε2_at_633_nm": 1.3, "colour_CIELAB": {"L*": 91, "a*": 1, "b*": 1, "C*": 1}, "sunlight_absorbed_by_an_opaque_piece_percent": 19, "daylight_through_a_10_nm_film_percent": 19, "width_of_hyperbolic_range_eV": 0.0, "absorption_of_a_small_sphere_in_water_um2_per_um3": {"400 to 700 nm": 9.1, "700 to 1350 nm": 1.9}, "mean_interband_ε2_from_800_to_2500_nm": 72}, "structure": {"cell": {"a": 8.752, "b": 4.587, "c": 11.855, "beta": 103.25}, "sites": [["Ag", "4i", 0.503, 0, 0.3719], ["In", "4i", 0.1312, 0, 0.2727], ["In", "4i", 0.1644, 0, 0.5768], ["In", "4i", 0.3727, 0, 0.1196], ["Sn", "2a", 0, 0, 0]], "relaxed_in": "r²SCAN", "starting_structure": "a calculated one from the Alexandria database"}, "ground_state": {"method": "r²SCAN", "program": "dft", "energy_above_hull_meV_per_atom": 68, "magnetic_order": "none"}, "notes_on_the_results": {"notes": ["The free electrons' plasma energy is 6.17 eV (6.5 perpendicular to the ab plane, 6.1 along a and 5.9 along b). With the transitions between bands, the lowest plasmon lies at 10.94 eV, where the mean ε₁ rises through zero and ε₂, with the free electrons' part, is 0.50.", "The mean ε₂ of the transitions between bands is already over 1 at 0.3 eV, the lowest energy that is looked at, so no onset is given. A clear window, in which it stays under 1 just above the plasmon, is looked for only where the plasmon lies under 5 eV.", "At 633 nm, by axis, ε is −33 + 18i at 49° from c, −26 + 22i at 36° from a and −20 + 20i along b. Depending on the polarisation, the reflectance runs from 75 to 86%, a contrast of 10 points by the unrounded values.", "The absorption of a small sphere of it in water has no strong, clear peak between 0.5 and 5 eV, but rises to 225 μm² per μm³ by 5 eV. The sphere's plasmon needs ε₁ near −3.5 and a small ε₂."]}, "run_times": {"this_property": ["r²SCAN single point with independent-particle optics (9 atoms, 288 k-points, 144-point k-mesh for the optics, 132 bands, k·p interpolation between the k-points): 49 s on 16 vCPUs (AMD EPYC)."]}}